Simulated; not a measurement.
{"formula": "Rb2RhSe2", "space_group": "Immm", "property": "relaxed structure and formation energy", "method": {"name": "r²SCAN+rVV10", "program": "dft"}, "notes": ["A learned potential took the relaxation's first steps, and DFT finished it. No distortion of lower symmetry was looked for, except any that an order of spins or orbitals brings, so the crystal may be unstable against one.", "The hull is built from a list of measured and predicted phases of these elements, in the same method. Most of those were relaxed by a learned potential and then loosely by DFT, which in a few left the potential's cell as it was.", "In our tests the cohesive energies of 22 transition metals missed by 0.4 eV per atom on average, and a compound carries its elements' errors in proportion.", "The formation energy is relative to bcc Rb, fcc Rh and trigonal Se.", "Our list of phases has no other structure of this formula, so none was compared.", "Its gap is called direct or indirect in the zone of the magnetic cell, which is 4 times as large as the crystal's primitive cell and folds its bands.", "Without a U, the gap in r²SCAN+rVV10 of a compound with moments on an open d shell can be several times too narrow.", "The calculation leaves out spin–orbit coupling, which is strong on Rh, and can change or remove the moments, and with them the order and any gap.", "r²SCAN+rVV10 can choose the wrong magnetic order, or give one to a crystal that really has none."], "caution": "Some of these results are doubtful; see the notes after them.", "values": {"formation_energy_eV_per_atom": -0.907, "energy_above_hull_meV_per_atom": 52, "cohesive_energy_eV_per_atom": 3.48, "band_gap_eV": 0.3, "gap_is_direct": false, "least_direct_gap_eV": 0.35, "density_g_per_cm3": 4.99, "volume_Å3_per_atom": 28.73, "magnetic_order": "antiferromagnetic", "kind_of_order_is_decided_in_this_method": false, "net_moment_μB_per_formula_unit": 0.0, "dimensions_of_bonding": 3, "is_polar": false, "nearest_neighbours_Å": {"Rh–Se": 2.47, "Rb–Se": 3.48}, "neighbours": {"Rb": "6 Se at 3.48 Å", "Rh": "4 Se at 2.47 Å [RhSe₄ square, angles 80 to 100°]", "Se": "2 Rh at 2.47 Å (100° apart) and 6 Rb at 3.48 Å"}, "shortest_distances_of_other_pairs_Å": {"Rb–Rh": 3.62, "Rb–Rb": 3.77, "Rh–Rh": 3.77}, "lowest_mixture_of_other_formulas": [{"formula": "RbRhSe2", "space_group": "R-3m", "share_of_atoms": 0.533, "formation_energy_eV_per_atom": -0.849, "structure_is_from": "Alexandria"}, {"formula": "Rb2Se", "space_group": "Pnma", "share_of_atoms": 0.4, "formation_energy_eV_per_atom": -1.264, "structure_is_by_analogy": true}, {"formula": "Rh", "share_of_atoms": 0.067}], "energy_above_that_mixture_meV_per_atom": 52}, "structure": {"cell": {"a": 3.775, "b": 7.622, "c": 9.984}, "sites": [["Rb", "4i", 0, 0, 0.3094], ["Rh", "2b", 0, 0.5, 0.5], ["Se", "4g", 0, 0.2095, 0]], "relaxed_in": "r²SCAN+rVV10", "before_relaxation": {"source": "a calculated one from the Alexandria database", "space_group": "Immm", "cell": {"a": 3.838, "b": 7.716, "c": 10.231}, "sites": [["Rb", "4i", 0, 0, 0.3086], ["Rh", "2b", 0, 0.5, 0.5], ["Se", "4g", 0, 0.2062, 0]]}}, "notes_on_the_results": {"notes": ["Through its 4 Se, Rh shares edges with 2 Rh. That count leaves out Rb.", "The Rb₂Se in the mixture lies 3 meV per atom below a measured form, which is in space group Fm-3m (COD 1535077).", "The magnetic order is undecided, since the lowest states are too close to rank with confidence.", "The gap depends on the order: in r²SCAN+rVV10 and on the same k-points, another state, with a net moment of 1.0 μB per formula unit, has no gap.", "In its magnetic order, a distortion strains the crystal by up to 0.4% and shifts atoms by up to 0.01 Å, which is averaged out in the structure that is given. Before that averaging, Rh has 4 Se at 2.45 to 2.50 Å."], "on_the_method": {"known_error": "On compounds with a large volume per atom in our tests, it missed measured formation enthalpies by 0.06 eV per atom and volumes by 1.7% on average. Its competing phases and elements may have used any of our builds. Put on one zero, their energies agreed within 0.13 meV per atom in nine of ten, but about one magnetic run in fifty ended in another state."}}, "run_times": {"relaxation_and_ground_state": ["The learned potential PET-MAD, first guess at the structure, which DFT may not use (5 atoms): 14 s on 4 vCPUs (Intel Xeon).", "r²SCAN+rVV10 single point, 6 runs (5 atoms): from 10 s (72 k-points, spin-polarised) to 28 s (384 k-points, spin-polarised, light settings) on 4 vCPUs (Intel Xeon), summing to 1.8 min.", "r²SCAN+rVV10 single point, 9 runs (spin-polarised): from 9 s (10 atoms, 144 k-points, light settings) to 47 s (20 atoms, 96 k-points, light settings) on 16 vCPUs (Intel Xeon), summing to 3.7 min.", "r²SCAN+rVV10 relaxation, 2 runs (spin-polarised, 5 steps): 14 s (5 atoms, 135 k-points) and 44 s (20 atoms, 45 k-points) on 16 vCPUs (Intel Xeon).", "r²SCAN+rVV10 single point with band energies, 3 runs (20 atoms, 192 k-points, spin-polarised): from 73 s (bands at 17 k-points) to 83 s (bands at 22 k-points) on 16 vCPUs (Intel Xeon), summing to 4.0 min.", "Together these used 2.4 vCPU-hours."]}}